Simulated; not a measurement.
{"formula": "CdSe", "space_group": "P6_3mc", "property": "the optical frequencies, with the atoms that move in each", "method": {"name": "lattice dynamics at Γ, starting from the crystal as relaxed in r²SCAN-L", "program": "VASP 6.6.1", "run_in": "r²SCAN-L", "as_run": ["VASP calculated the vibrations at Γ from displacements in r²SCAN-L, for the relaxed crystal."], "in_general": "The harmonic frequencies at the zone centre of the primitive cell are calculated in the ground state's own method and magnetic order, for a metal or an insulator. They leave out the longitudinal shift, anharmonicity and the rest of the zone, so they can't show that a crystal is stable. Against 15 or more crystals' measurements, r²SCAN's and HSE06's highest frequency was typically 2 or 3% off, more if soft. Our DFT code gives the force constants, or VASP the forces on displaced atoms, from which our own scripts take them. The scripts impose the crystal's symmetry and the acoustic sum rule, and find the modes."}, "notes": ["VASP calculated the vibrations at Γ from displacements in r²SCAN-L, for the relaxed crystal."], "structure": {"cell": {"a": 4.356, "c": 7.099}, "sites": [["Cd", "2b", "1/3", "2/3", 0], ["Se", "2b", "1/3", "2/3", 0.3761]], "relaxed_in": "r²SCAN-L", "starting_structure": "a measured one from the Crystallography Open Database"}, "values": {"lowest_optical_vibration_at_Γ_in_cm⁻¹": 32, "highest_vibration_at_Γ_without_the_longitudinal_shift_in_cm⁻¹": 180}, "notes_on_the_results": {"notes": ["Optical vibrations at Γ in cm⁻¹, each with the element that has the largest share of its kinetic energy: 32 (×2, 65% Cd), 119 (86% Cd), 158 (59% Se), 162 (×2, 59% Se), 165 (×2, 65% Se), 180 (86% Se). In a polar crystal these are the transverse frequencies.", "Each element's frequency in cm⁻¹, if one of its atoms moved in every primitive cell, all in step, with the other atoms held, as a root mean square over sites and directions: Cd 107 and Se 136. The root mean square of all the frequencies at Γ, with the three acoustic ones as zero, is 123 cm⁻¹."]}, "run_times": {"this_calculation": ["VASP, r²SCAN-L forces in one displaced cell for Γ phonons, 4 runs (4 atoms, 245 k-points): 2.9 to 8.4 min each on 16 vCPUs (AMD EPYC), summing to 19 min.", "VASP, r²SCAN-L forces in one displaced cell for Γ phonons, with its SCF unconverged (4 atoms, 1,008 k-points): 21 min on 16 vCPUs (AMD EPYC).", "Together these used 10 vCPU-hours."]}}